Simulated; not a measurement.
{"material": "monolayer MoS₂ on Ir(110)", "family": "contacts to monolayer semiconductors", "design": {"channel": "MoS2", "contact": "Ir", "face": "(110)"}, "system": "monolayer MoS₂ on Ir(110)", "channel": "MoS₂", "contact": "Ir", "contact_structure": "fcc", "contact_face": "(110)", "method": "One unstrained sheet on a slab of the contact, relaxed in r²SCAN+rVV10 by our DFT code, with 0.1 eV of Gaussian smearing, from a structure that the learned potential PET-MAD had chosen and relaxed. The Fermi level and the electrostatic potential are from r²SCAN+rVV10 single points in our DFT code. The work of separation is from r²SCAN+rVV10 single points on the whole and its two parts, in our DFT code. The free sheet's HSE06 band edges, from our DFT code, with corrections for spin–orbit coupling and the k-mesh from r²SCAN+rVV10 in VASP 6.6.1 (our patched build), are placed by the electrostatic potential at the sheet's innermost atoms. The values are the cells' weighted mean. The sheet can shift the work function even of this contact's underside, so that is taken from a single point on each bare slab, with the contact's atoms left in place, in r²SCAN+rVV10 in our DFT code. The change in the vacuum level is counted from that bare underside too, so it includes any change that the sheet makes by moving the contact's top atoms.", "check_against_measurements": {"summary": "Against published spectra of 18 monolayers on clean conductors (such as those of Bruix et al.), hole barriers were 0.20 eV off (root mean square, and 0.64 at worst), and the change from one channel to another 0.13 eV off, while three monolayer transistors' electron barriers (Xing et al. and Liu et al.) were 0.16 to 0.63 eV under the calculated ones. The change from one contact to another is much less sure: in those spectra it was 0.23 eV off, no better than predicting no change (0.20), and in devices, mostly of thicker flakes that were calculated as one sheet, it was 0.34 eV off against 0.42, a gain that rests on one laboratory's series, with only 5 of 14 large calculated changes measured at half their size or more. One more measured contact gave no result, as its relaxation didn't settle. A later comparison, with one spectrum each of MoSSe, WSSe, PtTe₂, phosphorene, arsenene and PbI₂ (such as that of Sakano et al.), was worse: their hole barriers were 0.38 eV off (0.73 for phosphorene), and a change of channel 0.41 eV, against 0.73 for predicting none. Beyond those, only the dichalcogenides of Mo and W, PtSe₂, InSe and GaSe were compared. The other properties, the metallic compounds and most of the other contacts weren't.", "properties": {"electron barrier": {"bar": "missed, with an error of 0.23 eV in a change of contact in spectra, against 0.20 for predicting no change, though it met the bar in devices and, over all the spectra, for a change of channel", "least_change_taken_as_resolved": "0.45 eV"}, "hole barrier": {"bar": "missed, with an error of 0.23 eV in a change of contact in spectra, against 0.20 for predicting no change, though it met the bar in devices and, over all the spectra, for a change of channel", "least_change_taken_as_resolved": "0.45 eV"}}, "failed": {"a barrier's change between two contacts, against spectra": "an error in a change of 0.23 eV, against a bar of 0.40 and 0.20 for predicting no change, though it beat that against devices"}}, "limits": "This is an ideal, clean and static contact to an undoped sheet, unlike a metal that is evaporated straight onto one. The free sheet's edges are moved rigidly, which leaves out the contact's screening of the gap and the mixing of their states. Barriers read from transistors can be far lower. Only pure Fe, Co and Ni have spin, and no charge density wave is looked for, though a contact's free top layer can relax into one. A thin slab's work function and the change in its vacuum level swing with its thickness, and the sheet can settle differently on each slab. Here the two slabs' changes are 0.01 eV apart (0.2% of the work function).", "caution": "Some of these results are doubtful; see the notes after them.", "definitions": "The electron barrier is the sheet's conduction edge less the Fermi level, and the hole barrier the Fermi level less its valence edge. The spacing is between the two facing planes of atoms. The work of separation parts the two without letting either relax.", "free_sheet": {"structure": "2H", "lattice_A": [3.172, 3.172], "ionisation_energy_eV": 6.305, "electron_affinity_eV": 4.228}, "values": {"electron_barrier_eV": 0.899, "hole_barrier_eV": 1.178, "work_function_of_slab_underside_eV": 5.029, "vacuum_level_change_on_adding_sheet_eV": 0.024, "rigid_work_of_separation_J_per_m2": 1.939, "spacing_between_outer_planes_A": 2.154}, "cells": [{"contact_thickness": "6 planes", "contact_strains": [0.0136, -0.0069], "area_A2": 104.58, "weight": 0.5, "values": {"electron_barrier_eV": 0.876, "hole_barrier_eV": 1.201, "work_function_of_slab_underside_eV": 5.011, "vacuum_level_change_on_adding_sheet_eV": 0.02, "rigid_work_of_separation_J_per_m2": 2.013, "spacing_between_outer_planes_A": 2.166}, "largest_force_eV_per_A": 0.016, "structure_from_learned_potential": {"cell_A": [[-9.517, 0.0, 0.0], [3.172, -10.989, 0.0], [0.0, 0.0, 26.025]], "symbols": ["Mo", "S", "S", "Mo", "S", "S", "Mo", "S", "S", "Mo", "S", "S", "Mo", "S", "S", "Mo", "S", "S", "Mo", "S", "S", "Mo", "S", "S", "Mo", "S", "S", "Mo", "S", "S", "Mo", "S", "S", "Mo", "S", "S", "Ir", "Ir", "Ir", "Ir", "Ir", "Ir", "Ir", "Ir", "Ir", "Ir", "Ir", "Ir", "Ir", "Ir", "Ir", "Ir", "Ir", "Ir", "Ir", "Ir", "Ir", "Ir", "Ir", "Ir", "Ir", "Ir", "Ir", "Ir", "Ir", "Ir", "Ir", "Ir", "Ir", "Ir", "Ir", "Ir", "Ir", "Ir", "Ir", "Ir", "Ir", "Ir", "Ir", "Ir", "Ir", "Ir", "Ir", "Ir", "Ir", "Ir", "Ir", "Ir", "Ir", "Ir", "Ir", "Ir", "Ir", "Ir", "Ir", "Ir"], "positions_A": [[-10.305, -11.194, 17.387], [-10.302, -9.376, 18.991], [-10.317, -9.348, 15.874], [-11.888, -8.436, 17.437], [-11.906, -6.61, 19.025], [-11.89, -6.604, 15.904], [-13.473, -5.69, 17.434], [-13.514, -3.834, 18.973], [-13.464, -3.866, 15.849], [-7.165, -11.202, 17.271], [-7.124, -9.404, 18.874], [-7.217, -9.288, 15.762], [-8.75, -8.423, 17.41], [-8.693, -6.596, 18.958], [-8.814, -6.601, 15.816], [-10.328, -5.693, 17.44], [-10.256, -3.817, 18.926], [-10.396, -3.935, 15.784], [-11.905, -2.965, 17.406], [-11.858, -1.098, 18.915], [-11.969, -1.216, 15.768], [-3.951, -11.159, 17.28], [-4.0, -9.385, 18.905], [-3.902, -9.284, 15.769], [-5.546, -8.444, 17.321], [-5.574, -6.641, 18.92], [-5.472, -6.61, 15.795], [-7.125, -5.724, 17.333], [-7.153, -3.85, 18.844], [-7.046, -3.914, 15.75], [-8.726, -2.964, 17.257], [-8.729, -1.122, 18.79], [-8.678, -1.086, 15.616], [-5.532, -2.915, 17.34], [-5.586, -1.093, 18.9], [-5.504, -1.031, 15.748], [-7.944, -2.163, 13.546], [-4.821, -0.043, 13.588], [-6.416, -4.329, 13.557], [-3.118, -2.137, 13.596], [0.039, -0.03, 13.551], [-4.853, -6.559, 13.58], [-1.507, -4.378, 13.595], [-3.265, -8.816, 13.587], [0.09, -6.64, 13.59], [1.668, -8.862, 13.563], [-0.789, -2.203, 12.27], [-3.966, -10.984, 12.26], [0.796, -4.402, 12.27], [-5.541, -2.198, 12.282], [0.791, -10.988, 12.282], [-7.139, -6.594, 12.271], [-3.955, -4.384, 12.314], [-5.556, -8.785, 12.266], [-2.38, -6.593, 12.32], [-0.802, -8.802, 12.312], [-3.172, -2.198, 10.959], [0.0, 0.0, 10.959], [-1.586, -4.396, 10.959], [-7.931, -2.198, 10.959], [-4.758, 0.0, 10.959], [0.0, -6.594, 10.959], [-6.345, -4.396, 10.959], [1.586, -8.791, 10.959], [-4.758, -6.594, 10.959], [-3.172, -8.791, 10.959], [-5.552, -2.198, 9.571], [-2.379, 0.0, 9.571], [-3.965, -4.396, 9.571], [-0.793, -2.198, 9.571], [-3.965, -10.989, 9.571], [-2.379, -6.594, 9.571], [0.793, -4.396, 9.571], [-0.793, -8.791, 9.571], [-7.138, -6.594, 9.571], [-5.552, -8.791, 9.571], [-7.931, -2.198, 8.172], [-1.586, -10.989, 8.172], [-6.345, -4.396, 8.172], [-3.172, -2.198, 8.172], [3.172, -10.989, 8.172], [-4.758, -6.594, 8.172], [-1.586, -4.396, 8.172], [-3.172, -8.791, 8.172], [0.0, -6.594, 8.172], [1.586, -8.791, 8.172], [-0.793, -2.198, 7.0], [-3.965, -10.989, 7.0], [0.793, -4.396, 7.0], [-5.552, -2.198, 7.0], [-2.379, 0.0, 7.0], [-7.138, -6.594, 7.0], [-3.965, -4.396, 7.0], [-5.552, -8.791, 7.0], [-2.379, -6.594, 7.0], [-0.793, -8.791, 7.0]]}, "structure_after_dft": {"cell_A": [[-9.517, 0.0, 0.0], [3.172, -10.989, 0.0], [0.0, 0.0, 26.025]], "symbols": ["Mo", "S", "S", "Mo", "S", "S", "Mo", "S", "S", "Mo", "S", "S", "Mo", "S", "S", "Mo", "S", "S", "Mo", "S", "S", "Mo", "S", "S", "Mo", "S", "S", "Mo", "S", "S", "Mo", "S", "S", "Mo", "S", "S", "Ir", "Ir", "Ir", "Ir", "Ir", "Ir", "Ir", "Ir", "Ir", "Ir", "Ir", "Ir", "Ir", "Ir", "Ir", "Ir", "Ir", "Ir", "Ir", "Ir", "Ir", "Ir", "Ir", "Ir", "Ir", "Ir", "Ir", "Ir", "Ir", "Ir", "Ir", "Ir", "Ir", "Ir", "Ir", "Ir", "Ir", "Ir", "Ir", "Ir", "Ir", "Ir", "Ir", "Ir", "Ir", "Ir", "Ir", "Ir", "Ir", "Ir", "Ir", "Ir", "Ir", "Ir", "Ir", "Ir", "Ir", "Ir", "Ir", "Ir"], "positions_A": [[-10.283, -11.174, 17.353], [-10.28, -9.381, 18.98], [-10.302, -9.324, 15.85], [-11.858, -8.425, 17.439], [-11.889, -6.601, 19.029], [-11.861, -6.594, 15.91], [-13.448, -5.684, 17.432], [-13.506, -3.818, 18.947], [-13.43, -3.87, 15.819], [-7.151, -11.209, 17.174], [-7.101, -9.427, 18.809], [-7.232, -9.249, 15.714], [-8.743, -8.422, 17.402], [-8.665, -6.593, 18.94], [-8.834, -6.6, 15.801], [-10.312, -5.688, 17.452], [-10.218, -3.79, 18.887], [-10.412, -3.966, 15.761], [-11.892, -2.962, 17.392], [-11.822, -1.079, 18.855], [-11.977, -1.245, 15.719], [-3.934, -11.151, 17.219], [-3.988, -9.398, 18.866], [-3.851, -9.242, 15.744], [-5.525, -8.441, 17.286], [-5.558, -6.647, 18.891], [-5.422, -6.609, 15.772], [-7.105, -5.727, 17.304], [-7.135, -3.842, 18.781], [-7.001, -3.957, 15.7], [-8.703, -2.971, 17.175], [-8.717, -1.124, 18.69], [-8.631, -1.086, 15.515], [-5.506, -2.92, 17.294], [-5.575, -1.091, 18.834], [-5.471, -1.002, 15.694], [-7.957, -2.166, 13.557], [-4.832, -0.05, 13.601], [-6.426, -4.329, 13.554], [-3.092, -2.127, 13.609], [0.03, -0.028, 13.573], [-4.875, -6.562, 13.586], [-1.485, -4.364, 13.599], [-3.289, -8.826, 13.592], [0.11, -6.632, 13.602], [1.671, -8.855, 13.566], [-0.793, -2.201, 12.253], [-3.966, -10.986, 12.25], [0.796, -4.403, 12.264], [-5.546, -2.195, 12.271], [0.793, -10.986, 12.276], [-7.14, -6.593, 12.265], [-3.951, -4.387, 12.313], [-5.558, -8.786, 12.256], [-2.378, -6.593, 12.323], [-0.807, -8.799, 12.319], [-3.172, -2.198, 10.959], [0.0, 0.0, 10.959], [-1.586, -4.396, 10.959], [-7.931, -2.198, 10.959], [-4.758, 0.0, 10.959], [0.0, -6.594, 10.959], [-6.345, -4.396, 10.959], [1.586, -8.791, 10.959], [-4.758, -6.594, 10.959], [-3.172, -8.791, 10.959], [-5.552, -2.198, 9.606], [-2.379, 0.0, 9.606], [-3.965, -4.396, 9.606], [-0.793, -2.198, 9.606], [-3.965, -10.989, 9.606], [-2.379, -6.594, 9.606], [0.793, -4.396, 9.606], [-0.793, -8.791, 9.606], [-7.138, -6.594, 9.606], [-5.552, -8.791, 9.606], [-7.931, -2.198, 8.176], [-1.586, -10.989, 8.176], [-6.345, -4.396, 8.176], [-3.172, -2.198, 8.176], [3.172, -10.989, 8.176], [-4.758, -6.594, 8.176], [-1.586, -4.396, 8.176], [-3.172, -8.791, 8.176], [0.0, -6.594, 8.176], [1.586, -8.791, 8.176], [-0.793, -2.198, 7.028], [-3.965, -10.989, 7.028], [0.793, -4.396, 7.028], [-5.552, -2.198, 7.028], [-2.379, 0.0, 7.028], [-7.138, -6.594, 7.028], [-3.965, -4.396, 7.028], [-5.552, -8.791, 7.028], [-2.379, -6.594, 7.028], [-0.793, -8.791, 7.028]]}}, {"contact_thickness": "7 planes", "contact_strains": [0.0136, -0.0069], "area_A2": 104.58, "weight": 0.5, "values": {"electron_barrier_eV": 0.922, "hole_barrier_eV": 1.155, "work_function_of_slab_underside_eV": 5.047, "vacuum_level_change_on_adding_sheet_eV": 0.028, "rigid_work_of_separation_J_per_m2": 1.865, "spacing_between_outer_planes_A": 2.142}, "largest_force_eV_per_A": 0.023, "structure_from_learned_potential": {"cell_A": [[-9.517, 0.0, 0.0], [3.172, -10.989, 0.0], [0.0, 0.0, 27.396]], "symbols": ["Mo", "S", "S", "Mo", "S", "S", "Mo", "S", "S", "Mo", "S", "S", "Mo", "S", "S", "Mo", "S", "S", "Mo", "S", "S", "Mo", "S", "S", "Mo", "S", "S", "Mo", "S", "S", "Mo", "S", "S", "Mo", "S", "S", "Ir", "Ir", "Ir", "Ir", "Ir", "Ir", "Ir", "Ir", "Ir", "Ir", "Ir", "Ir", "Ir", "Ir", "Ir", "Ir", "Ir", "Ir", "Ir", "Ir", "Ir", "Ir", "Ir", "Ir", "Ir", "Ir", "Ir", "Ir", "Ir", "Ir", "Ir", "Ir", "Ir", "Ir", "Ir", "Ir", "Ir", "Ir", "Ir", "Ir", "Ir", "Ir", "Ir", "Ir", "Ir", "Ir", "Ir", "Ir", "Ir", "Ir", "Ir", "Ir", "Ir", "Ir", "Ir", "Ir", "Ir", "Ir", "Ir", "Ir", "Ir", "Ir", "Ir", "Ir", "Ir", "Ir", "Ir", "Ir", "Ir", "Ir"], "positions_A": [[-11.887, -14.485, 18.805], [-11.928, -12.63, 20.345], [-11.878, -12.658, 17.223], [-13.466, -11.712, 18.714], [-13.521, -9.89, 20.272], [-13.438, -9.83, 17.122], [-15.059, -8.968, 18.652], [-15.105, -7.192, 20.276], [-15.009, -7.092, 17.141], [-8.741, -14.487, 18.81], [-8.672, -12.612, 20.299], [-8.806, -12.725, 17.158], [-10.319, -11.757, 18.778], [-10.274, -9.892, 20.29], [-10.381, -10.008, 17.143], [-11.893, -9.001, 18.76], [-11.89, -7.181, 20.361], [-11.905, -7.158, 17.246], [-13.476, -6.244, 18.807], [-13.492, -4.416, 20.396], [-13.476, -4.41, 17.276], [-5.539, -14.516, 18.707], [-5.568, -12.645, 20.221], [-5.464, -12.706, 17.122], [-7.139, -11.755, 18.634], [-7.145, -9.916, 20.167], [-7.097, -9.882, 16.987], [-8.75, -9.006, 18.647], [-8.712, -7.207, 20.248], [-8.801, -7.095, 17.134], [-10.336, -6.229, 18.78], [-10.28, -4.403, 20.329], [-10.397, -4.405, 17.188], [-7.134, -6.249, 18.694], [-7.16, -4.445, 20.293], [-7.061, -4.415, 17.167], [-7.994, -2.133, 14.936], [-4.71, 0.052, 14.985], [-6.431, -4.359, 14.96], [-3.102, -2.188, 14.978], [-0.008, 0.033, 14.926], [-4.843, -6.611, 14.969], [-1.505, -4.447, 14.971], [-3.228, -8.824, 14.976], [0.074, -6.666, 14.942], [1.626, -8.821, 14.932], [-0.791, -2.205, 13.656], [-3.951, -10.985, 13.669], [0.791, -4.397, 13.656], [-5.539, -2.183, 13.702], [0.796, -10.996, 13.656], [-7.142, -6.588, 13.651], [-3.966, -4.396, 13.706], [-5.55, -8.785, 13.646], [-2.39, -6.607, 13.7], [-0.796, -8.795, 13.668], [-3.172, -2.198, 12.3], [0.0, 0.0, 12.3], [-1.586, -4.396, 12.3], [-7.931, -2.198, 12.3], [-4.758, 0.0, 12.3], [0.0, -6.594, 12.3], [-6.345, -4.396, 12.3], [1.586, -8.791, 12.3], [-4.758, -6.594, 12.3], [-3.172, -8.791, 12.3], [-5.552, -2.198, 10.948], [-2.379, 0.0, 10.948], [-3.965, -4.396, 10.948], [-0.793, -2.198, 10.948], [-3.965, -10.989, 10.948], [-2.379, -6.594, 10.948], [0.793, -4.396, 10.948], [-0.793, -8.791, 10.948], [-7.138, -6.594, 10.948], [-5.552, -8.791, 10.948], [-7.931, -2.198, 9.589], [-1.586, -10.989, 9.589], [-6.345, -4.396, 9.589], [-3.172, -2.198, 9.589], [3.172, -10.989, 9.589], [-4.758, -6.594, 9.589], [-1.586, -4.396, 9.589], [-3.172, -8.791, 9.589], [0.0, -6.594, 9.589], [1.586, -8.791, 9.589], [-0.793, -2.198, 8.209], [-3.965, -10.989, 8.209], [0.793, -4.396, 8.209], [-5.552, -2.198, 8.209], [-2.379, 0.0, 8.209], [-7.138, -6.594, 8.209], [-3.965, -4.396, 8.209], [-5.552, -8.791, 8.209], [-2.379, -6.594, 8.209], [-0.793, -8.791, 8.209], [-3.172, -2.198, 7.0], [3.172, -10.989, 7.0], [-1.586, -4.396, 7.0], [-7.931, -2.198, 7.0], [-1.586, -10.989, 7.0], [0.0, -6.594, 7.0], [-6.345, -4.396, 7.0], [1.586, -8.791, 7.0], [-4.758, -6.594, 7.0], [-3.172, -8.791, 7.0]]}, "structure_after_dft": {"cell_A": [[-9.517, 0.0, 0.0], [3.172, -10.989, 0.0], [0.0, 0.0, 27.396]], "symbols": ["Mo", "S", "S", "Mo", "S", "S", "Mo", "S", "S", "Mo", "S", "S", "Mo", "S", "S", "Mo", "S", "S", "Mo", "S", "S", "Mo", "S", "S", "Mo", "S", "S", "Mo", "S", "S", "Mo", "S", "S", "Mo", "S", "S", "Ir", "Ir", "Ir", "Ir", "Ir", "Ir", "Ir", "Ir", "Ir", "Ir", "Ir", "Ir", "Ir", "Ir", "Ir", "Ir", "Ir", "Ir", "Ir", "Ir", "Ir", "Ir", "Ir", "Ir", "Ir", "Ir", "Ir", "Ir", "Ir", "Ir", "Ir", "Ir", "Ir", "Ir", "Ir", "Ir", "Ir", "Ir", "Ir", "Ir", "Ir", "Ir", "Ir", "Ir", "Ir", "Ir", "Ir", "Ir", "Ir", "Ir", "Ir", "Ir", "Ir", "Ir", "Ir", "Ir", "Ir", "Ir", "Ir", "Ir", "Ir", "Ir", "Ir", "Ir", "Ir", "Ir", "Ir", "Ir", "Ir", "Ir"], "positions_A": [[-11.861, -14.469, 18.778], [-11.913, -12.608, 20.298], [-11.84, -12.64, 17.168], [-13.44, -11.71, 18.656], [-13.506, -9.883, 20.199], [-13.409, -9.801, 17.055], [-15.04, -8.955, 18.583], [-15.088, -7.195, 20.226], [-14.97, -7.054, 17.104], [-8.724, -14.475, 18.806], [-8.635, -12.582, 20.25], [-8.808, -12.742, 17.124], [-10.3, -11.743, 18.747], [-10.242, -9.869, 20.222], [-10.376, -10.018, 17.082], [-11.872, -8.98, 18.712], [-11.87, -7.179, 20.327], [-11.892, -7.137, 17.199], [-13.449, -6.227, 18.784], [-13.477, -4.402, 20.374], [-13.444, -4.39, 17.26], [-5.521, -14.511, 18.666], [-5.545, -12.631, 20.152], [-5.423, -12.736, 17.059], [-7.112, -11.757, 18.55], [-7.128, -9.91, 20.064], [-7.056, -9.874, 16.884], [-8.734, -9.0, 18.553], [-8.69, -7.215, 20.179], [-8.802, -7.059, 17.07], [-10.326, -6.226, 18.75], [-10.254, -4.397, 20.296], [-10.406, -4.396, 17.162], [-7.115, -6.241, 18.65], [-7.14, -4.44, 20.249], [-7.02, -4.411, 17.133], [-7.992, -2.132, 14.926], [-4.706, 0.034, 15.004], [-6.428, -4.348, 14.964], [-3.105, -2.194, 14.979], [-0.022, 0.022, 14.944], [-4.836, -6.597, 14.97], [-1.506, -4.443, 14.98], [-3.221, -8.814, 15.0], [0.066, -6.655, 14.94], [1.618, -8.814, 14.963], [-0.794, -2.203, 13.648], [-3.959, -10.973, 13.653], [0.791, -4.396, 13.647], [-5.539, -2.182, 13.693], [0.791, -10.994, 13.638], [-7.139, -6.589, 13.637], [-3.965, -4.396, 13.705], [-5.55, -8.786, 13.631], [-2.39, -6.609, 13.7], [-0.792, -8.805, 13.663], [-3.172, -2.198, 12.303], [0.0, 0.0, 12.303], [-1.586, -4.396, 12.303], [-7.931, -2.198, 12.303], [-4.758, 0.0, 12.303], [0.0, -6.594, 12.303], [-6.345, -4.396, 12.303], [1.586, -8.791, 12.303], [-4.758, -6.594, 12.303], [-3.172, -8.791, 12.303], [-5.552, -2.198, 10.966], [-2.379, 0.0, 10.966], [-3.965, -4.396, 10.966], [-0.793, -2.198, 10.966], [-3.965, -10.989, 10.966], [-2.379, -6.594, 10.966], [0.793, -4.396, 10.966], [-0.793, -8.791, 10.966], [-7.138, -6.594, 10.966], [-5.552, -8.791, 10.966], [-7.931, -2.198, 9.624], [-1.586, -10.989, 9.624], [-6.345, -4.396, 9.624], [-3.172, -2.198, 9.624], [3.172, -10.989, 9.624], [-4.758, -6.594, 9.624], [-1.586, -4.396, 9.624], [-3.172, -8.791, 9.624], [0.0, -6.594, 9.624], [1.586, -8.791, 9.624], [-0.793, -2.198, 8.228], [-3.965, -10.989, 8.228], [0.793, -4.396, 8.228], [-5.552, -2.198, 8.228], [-2.379, 0.0, 8.228], [-7.138, -6.594, 8.228], [-3.965, -4.396, 8.228], [-5.552, -8.791, 8.228], [-2.379, -6.594, 8.228], [-0.793, -8.791, 8.228], [-3.172, -2.198, 7.04], [3.172, -10.989, 7.04], [-1.586, -4.396, 7.04], [-7.931, -2.198, 7.04], [-1.586, -10.989, 7.04], [0.0, -6.594, 7.04], [-6.345, -4.396, 7.04], [1.586, -8.791, 7.04], [-4.758, -6.594, 7.04], [-3.172, -8.791, 7.04]]}}], "notes_on_the_results": {"notes": ["the sheet is chemically bound, by over 1 J/m², so mixed states may lie in its gap, and the barriers only say where the free sheet's edges would lie"]}, "run_times": ["starting structure from the learned potential PET-MAD, 2 runs (96 to 106 atoms): 69 to 78 s each on 16 vCPUs (Intel Xeon).", "r²SCAN+rVV10 relaxation in our DFT code, 2 runs (96 to 106 atoms): 433 to 761 s each on 60 vCPUs (AMD EPYC).", "r²SCAN+rVV10 single point in our DFT code, 2 runs (96 to 106 atoms): 134 s each on 60 vCPUs (AMD EPYC, Intel Xeon).", "r²SCAN+rVV10 single points on the whole and its two parts in our DFT code, 2 runs (96 to 106 atoms): 186 to 247 s each on 60 vCPUs (AMD EPYC).", "single point in r²SCAN+rVV10, in our DFT code, 2 runs (60 to 70 atoms): 104 to 166 s each on 16 vCPUs (AMD EPYC)."]}